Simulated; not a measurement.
{"formula": "KCaF3", "space_group": "Pnma", "property": "point defect", "of": {"defect": "O on F's site", "site": ["F", "4c", 0.4719, 0.25, 0.5831]}, "method": {"name": "r²SCAN supercell at one k-point, searched from several starting structures in PBEsol, corrected for its size, and set against HSE06's band edges", "program": "VASP 6.6.1, with our DFT code for the band edges and the permittivity, and pydefect 0.10.1 for the correction", "known_error": "Twenty-four acceptors' levels were 0.26 eV from measured ones on average, and mostly too deep; formation energies were 0.5 eV off for Schottky and Frenkel pairs, nearly all in halides, and a like calculation of neutral oxygen vacancies was 0.8 eV off."}, "notes": ["The remaining notes are on the crystal's structure and ground state.", "The gap of a halide in r²SCAN is typically 25 to 35% too narrow, by our tests."], "caution": "Some of these results are doubtful; see the notes after them.", "values": {"stable_charges": null, "transition_levels": null, "formation_energy_with_fermi_level_at_valence_band_top_eV": null, "formation_energy_with_fermi_level_in_mid_gap_eV": null}, "structure": {"cell": {"a": 6.227, "b": 8.697, "c": 6.113}, "sites": [["K", "4c", 0.0422, 0.25, 0.4891], ["Ca", "4a", 0, 0, 0], ["F", "4c", 0.4719, 0.25, 0.5831], ["F", "8d", 0.2096, 0.5443, 0.708]], "relaxed_in": "r²SCAN", "starting_structure": "a calculated one from the Materials Project"}, "ground_state": {"method": "r²SCAN", "program": "our DFT code", "energy_above_hull_meV_per_atom": 1, "magnetic_order": "none"}, "notes_on_the_results": {"notes": ["Charges from +3 to −1 were calculated, in a supercell of 80 atoms whose images lie 12.2 Å apart. There, at one mean-value k-point, away from Γ, VASP relaxed 22 defect structures with PBEsol, and then, with r²SCAN, the best at each charge that the defect held. A relaxation stops, often at its first step in the second functional, once it is predicted to gain under 4 meV more in the first or 8 meV in the second, and that gain is counted. One that runs out of steps may have up to 50 meV left. The size correction (after Kumagai and Oba) uses a static permittivity of 7.2 to 10.0 by axis. Of two sites it is on the one that is lowest at a charge of −1, by 0.00 eV in PBEsol. Its other charges were started only there, and on another site its levels may differ.", "The band edges are HSE06's, by our DFT code, 9.0 eV apart. Aligned by the mean electrostatic potential, HSE06's valence-band top lies 1.04 eV below r²SCAN's, and its conduction-band bottom 0.26 eV above r²SCAN's, whose gap is 7.66 eV with the supercell's settings. Unless it is said below, a deep level stays put while those edges move, so its depth changes by that edge's shift.", "The defect's levels aren't settled, since at a charge of +3 a run didn't finish or didn't settle.", "The study goes on without counting those runs of the defect, so none of the numbers below is settled. That leaves no calculated state at a charge of +3, though one there may be stable. It may lie far lower, so any formation energy below may be far too high, and any charge beyond those that were calculated is a guess. As the Fermi level rises through the gap, the defect's charge goes from +2 to +1, then 0, then −1. (+2/+1) lies 1.04 eV above the valence-band top and 7.92 eV below the conduction-band bottom. (+1/0) lies 1.89 eV above the valence-band top and 7.08 eV below the conduction-band bottom. (0/−1) lies 4.92 eV above the valence-band top and 4.04 eV below the conduction-band bottom. A missing state could only deepen the acceptor level.", "At a charge of −1, it has 2 Ca at 2.14 Å and 2 K at 2.65 to 2.73 Å, where F had 2 Ca at 2.24 Å and 2 K at 2.65 to 2.74 Å. At a charge of 0, with one unpaired electron and 95% of the atoms' spin on one O, it has 2 Ca at 2.30 Å and 2 K at 2.73 to 2.82 Å, where F had 2 Ca at 2.24 Å and 2 K at 2.65 to 2.74 Å. At a charge of +1, with two unpaired electrons and 84% of the atoms' spin on one O, it has 2 Ca at 2.44 Å, 4 F at 2.73 to 2.79 Å and 3 K at 3.13 to 3.22 Å, where F had 2 Ca at 2.24 Å and 2 K at 2.65 to 2.74 Å, and lies 0.5 Å off the site. At a charge of +2, with one unpaired electron and 64% of the atoms' spin on one O, it has 1 F at 1.44 Å and 1 K at 2.67 Å, where F had 2 Ca at 2.24 Å and 2 K at 2.65 to 2.74 Å (of which 1 K is now 4.68 Å away and 2 Ca are now 2.49 to 3.35 Å away), and lies 2.0 Å off the site, and one K atom has moved 0.9 Å away from the defect's site.", "Formation energy, not settled: 1.56 eV with the Fermi level in mid-gap (−1.37 eV at the valence-band top and −2.49 eV at the conduction-band bottom), under the conditions of growth that favour the defect most, with chemical potentials, counted from the elements at 0 K, of −1.10 eV for O and −3.70 eV for F, in equilibrium with O₂ gas at 1000 K and 1 bar, solid CaF₂ from the Materials Project and solid CaO from the Materials Project. Where the energy is below zero, the defect would form until it had moved the Fermi level. These energies put the crystal 1 meV per atom above its competing phases of other formulas, which is within the functional's error, so it is taken as level with them, which narrows the chemical potentials' range or fixes them.", "At a charge of −1 the defect can capture a hole from the valence-band top, which frees 4.92 eV. Its luminescence isn't settled, since its levels aren't, so these numbers are only for information. The atoms then move, by 3.2 amu^½ Å in mass-weighted distance, and give 1.54 eV to phonons, so the emission peaks at 3.38 eV. Of that relaxation, 0.69 eV is the correction for the cell's size, mostly for the ions' polarisation beyond it. The motion and its forces are only those within the cell. By the forces that set off that motion, the phonons' mean energy is 43 meV, and so the Huang–Rhys factor is 36. That makes the band 0.60 eV wide at half its height in the cold, and 0.73 eV at 300 K. The two states' parabolas cross 1.9 eV up, which is the classical barrier to capture without light. Any error in HSE06's gap passes into these energies.", "At a charge of +3 at least one starting structure didn't settle, or rearranged the whole cell, and is left out. The spin isn't settled, since with no unpaired electrons the charge of +1 lies only about 0.05 eV higher than with two.", "Each charge's spin was chosen at a k-point that splits degenerate levels, and in PBEsol unless another came close there, so a higher one may be the true one. At a charge of +2 it has moved so far that it is really an interstitial beside a vacancy. Only the nearest neighbours are listed, so longer bonds may be left out.", "The remaining notes are on the crystal's structure and ground state.", "Learned potentials relaxed some other structures of this formula and put them higher, and DFT didn't calculate them, so one may still be lower."]}, "run_times": {"this_property": ["Our DFT code, r²SCAN single point (20 atoms, 36 k-points): 8 s on 4 vCPUs (AMD EPYC).", "Our DFT code, HSE06 single point with band energies (20 atoms, 3×3×3 k-mesh, bands at 2 k-points): 80 s on 16 vCPUs (AMD EPYC).", "Our DFT code, r²SCAN single point with band energies (20 atoms, 64 k-points, bands at 4 k-points): 18 s on 4 vCPUs (AMD EPYC).", "Our DFT code, r²SCAN DFPT Γ-point phonons, permittivity and Born charges with their ground state (20 atoms, 36 k-points, further k-points of its own for the field's response): 34 s on 16 vCPUs (AMD EPYC).", "pydefect, finite-size charge corrections, 23 runs: 2 to 3 s each on 4 vCPUs, summing to 55 s.", "Its runs, timed or not, include those on the perfect crystal, and any on an element, but not those behind its hull of competing phases."]}}